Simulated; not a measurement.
{"formula": "Pt5ZnAs", "space_group": "P4/mmm", "property": "relaxed structure and formation energy", "method": {"name": "r²SCAN", "program": "our DFT code", "known_error": "On alloys and other crystals with few anions or none in our tests, it missed measured formation enthalpies by 0.05 eV per atom and volumes by 1.5% on average."}, "notes": ["A learned potential took the relaxation's first steps, and DFT finished it. No distortion of lower symmetry was looked for, except any that an order of spins or orbitals brings, so the crystal may be unstable against one.", "The values with spin–orbit coupling rest on a further run, with no atom moved. All the others leave it out. In our tests on six compounds, our DFT code and VASP differed by 0.01 eV per atom on average in the coupling's effect on the formation energy.", "The hull is built from a list of measured and predicted phases of these elements, in the same method. Most of those were relaxed by a learned potential and then loosely by DFT, which in a few left the potential's cell as it was.", "In our tests the cohesive energies of 22 transition metals missed by 0.4 eV per atom on average, and a compound carries its elements' errors in proportion.", "The states at the Fermi level are averaged over about 0.1 eV.", "A label such as Pt1 counts that element's sites, in the structure's order.", "The formation energy is relative to fcc Pt, hcp Zn and black As (not its usual form).", "Our list of phases has no other structure of this formula, so none was compared."], "structure": {"cell": {"a": 3.924, "c": 7.121}, "sites": [["Pt", "1a", 0, 0, 0], ["Pt", "4i", 0, 0.5, 0.2762], ["Zn", "1c", 0.5, 0.5, 0], ["As", "1b", 0, 0, 0.5]], "relaxed_in": "r²SCAN", "before_relaxation": {"source": "a calculated one from the Materials Project", "space_group": "P4/mmm", "cell": {"a": 3.926, "c": 7.137}, "sites": [["Pt", "1a", 0, 0, 0], ["Pt", "4i", 0, 0.5, 0.2751], ["Zn", "1c", 0.5, 0.5, 0], ["As", "1b", 0, 0, 0.5]]}}, "values": {"formation_energy_eV_per_atom": -0.353, "energy_above_hull_meV_per_atom": 0, "cohesive_energy_eV_per_atom": 5.03, "band_gap_eV": 0.0, "states_at_fermi_level_per_eV_per_atom": 0.46, "unenhanced_sommerfeld_coefficient_mJ_per_K2_per_mol_of_atoms": 1.08, "density_g_per_cm3": 16.9, "volume_Å3_per_atom": 15.66, "magnetic_order": "none", "formation_energy_with_spin_orbit_eV_per_atom": -0.315, "band_gap_with_spin_orbit_eV": 0.0, "states_at_fermi_level_with_spin_orbit_per_eV_per_atom": 0.47, "dimensions_of_bonding": 3, "is_polar": false, "nearest_neighbours_Å": {"Pt–As": 2.53, "Pt–Zn": 2.77}, "neighbours": {"Pt1": "4 Zn at 2.77 Å and 8 Pt at 2.78 Å [cuboctahedron]", "Pt2": "2 As at 2.53 Å, 7 Pt (4 at 2.77, 2 at 2.78 and 1 at 3.19 Å) and 2 Zn at 2.78 Å", "Zn": "12 Pt (4 at 2.77 and 8 at 2.78 Å) [cuboctahedron]", "As": "8 Pt at 2.53 Å [AsPt₈ cube]"}, "shortest_distances_of_other_pairs_Å": {"Zn–Zn": 3.92}, "lowest_mixture_of_other_formulas": [{"formula": "Pt5Zn", "space_group": "Cmmm", "share_of_atoms": 0.643, "formation_energy_eV_per_atom": -0.267, "structure_is_from": "Alexandria"}, {"formula": "PtAs2", "space_group": "Pa-3", "share_of_atoms": 0.214, "formation_energy_eV_per_atom": -0.592, "structure_is_from": "the Materials Project"}, {"formula": "Pt3Zn", "space_group": "Pm-3m", "share_of_atoms": 0.143, "formation_energy_eV_per_atom": -0.364, "structure_is_from": "the Materials Project"}], "energy_above_that_mixture_meV_per_atom": -3}, "notes_on_the_results": {"notes": ["The relaxed crystal is itself among the listed phases, one from the Materials Project, and the Materials Project or the COD lists a sample in its space group.", "No lower state came from starting with parallel spins."]}, "run_times": {"relaxation_and_ground_state": ["Our DFT code, r²SCAN single point, 5 runs (7 atoms): from 3 s (294 k-points, light settings) to 16 s (294 k-points, spin-polarised, light settings) on 4 vCPUs (AMD EPYC), summing to 47 s.", "Our DFT code, r²SCAN relaxation (7 atoms, 384 k-points, 5 steps): 18 s on 4 vCPUs (AMD EPYC).", "Our DFT code, r²SCAN single point with band energies (7 atoms, 392 k-points, bands at 205 k-points): 13 s on 4 vCPUs (AMD EPYC).", "Our DFT code, r²SCAN single point with density of states (7 atoms, 216 k-points, 1,728-point k-mesh for the density of states): 8 s on 4 vCPUs (AMD EPYC).", "Our DFT code, r²SCAN+SOC single point with density of states (7 atoms, 216 k-points, 1,728-point k-mesh for the density of states): 47 s on 16 vCPUs (AMD EPYC).", "Together these used 18 vCPU-minutes."]}}